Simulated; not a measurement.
{"formula": "Tl3InPu2Te6", "space_group": "C2/m", "property": "Bader charges", "method": {"name": "r²SCAN+rVV10, with Bader's analysis of the density", "program": "our DFT code", "known_error": "In our tests on over 100 crystals, our DFT code's and VASP's mean charges of an element differed by 0.01 e in the median, and by about 0.3 e at most, in perchlorates, where our DFT code's match a calculation with all the electrons."}, "notes": ["A Bader charge is not an oxidation state: in a salt it's usually smaller, and in an alloy it also counts how the atoms share the space.", "Our own script averages the atoms' charges, and gives any maximum of the density on a bond between two like atoms of a non-metal or metalloid to those atoms.", "The values leave out spin–orbit coupling.", "The remaining notes are on the crystal's structure and ground state.", "A partly filled 5f shell has several states in r²SCAN, and a calculation can end in one that is up to 0.1 eV per atom above the lowest, with another gap and another ranking of the magnetic orders.", "The ground state's band edges weren't searched for again with spin–orbit coupling, so its gap with that may be too wide. The ground state's two gaps alone don't show whether spin–orbit coupling has inverted the bands.", "r²SCAN+rVV10 can choose the wrong magnetic order, or give one to a crystal that really has none."], "caution": "The crystal's structure or ground state is in some doubt; see the notes after the results.", "values": {"mean_charges_e": {"Tl": 0.47, "In": 0.94, "Pu": 1.59, "Te": -0.92}, "mean_basin_volumes_Å3": {"Tl": 32.3, "In": 20.4, "Pu": 23.6, "Te": 41.9}}, "structure": {"cell": {"a": 7.714, "b": 13.531, "c": 8.404, "beta": 108.59}, "sites": [["Tl", "2a", 0, 0, 0], ["Tl", "4g", 0, 0.3253, 0], ["In", "2d", 0, 0.5, 0.5], ["Pu", "4h", 0, 0.1641, 0.5], ["Te", "4i", 0.2508, 0, 0.7243], ["Te", "8j", 0.2297, 0.3401, 0.7119]], "relaxed_in": "r²SCAN+rVV10", "starting_structure": "a calculated one from the Alexandria database"}, "ground_state": {"method": "r²SCAN+rVV10", "program": "our DFT code", "energy_above_hull_meV_per_atom": 54, "magnetic_order": "antiferromagnetic"}, "notes_on_the_results": {"notes": ["The remaining notes are on the crystal's structure and ground state.", "The ground state's moments on plutonium are the spins alone, without the orbital moments that spin–orbit coupling brings. The real moments on plutonium, and their order, may be quite different, or they may vanish.", "In r²SCAN+rVV10, a gap as narrow as this crystal's is often half the real one, or less."]}, "run_times": {"this_property": ["Our DFT code, r²SCAN+rVV10 single point with Bader charges (24 atoms, 120 k-points, spin-polarised): 4.4 min on 16 vCPUs (Intel Xeon)."]}}